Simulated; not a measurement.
{"formula": "EuMo6S8", "space_group": "R-3", "property": "orbital make-up of the electronic states", "method": {"name": "r²SCAN, with Löwdin's projections of the states", "program": "our DFT code", "known_error": "In our tests on 61 crystals, our DFT code and VASP agreed within 0.05 eV on a centre and 1 point on a share nine times in ten, but another choice of orbitals often changes a share by 10 to 60% of itself, and typically moves a centre by 0.1 eV, or by 0.3 for an early metal's d and 0.7 for a metal's p."}, "notes": ["Our DFT code projects the states on free atoms' orbitals, made orthogonal by Löwdin's method, and our own script averages over energy, so counts and shares are approximate.", "A shell's centre is the mean energy of the middle 80% of its filled states, over all its element's atoms, and its marks are the means around their 10% and 90% points. Its count includes its share of the bonds, so a formally empty shell has one too.", "Energies are from the Fermi level, and states are counted down to −12 eV, or −17 for Eu 5d, Mo 4d and S 3p. A shell may have gaps between its marks, so its centre is a mean and needn't be a level. Weight in a distant band can pull a mark far out, and the centre too.", "Densities of states are of both spins, and are converged to about 5%, except beside narrow peaks and in dips. Those at the Fermi level are averaged over about 0.1 eV, so beside a steep edge they take in its tail.", "The rest of the states lies in shells that aren't named, such as most elements' outer s, or in no orbital, as between the atoms. Most metals' empty p shells aren't projected on, so their neighbours' counts and shares take in part of that weight.", "The d shell of Eu is wide enough to take in part of the neighbours' states, so its weight in the filled states and at the Fermi level can be too high.", "These states are calculated without spin–orbit coupling, which would split Eu 4f.", "The remaining notes are on the crystal's structure and ground state.", "r²SCAN puts Eu's filled 4f levels too high, which narrows the gap of a compound of divalent Eu or closes it, and its volume can be 5% too small.", "r²SCAN can choose the wrong magnetic order in a metal."], "caution": "The crystal's structure or ground state is in some doubt; see the notes after the results.", "values": {"filled_shells": {"Eu 5d": {"electrons_per_atom": 1.4, "centre_eV": null, "lower_mark_eV": null, "upper_mark_eV": -1.0}, "Eu 4f": {"electrons_per_atom": 6.7, "centre_eV": -0.5, "lower_mark_eV": -0.7, "upper_mark_eV": -0.2}, "Mo 4d": {"electrons_per_atom": 5.1, "centre_eV": -2.63, "lower_mark_eV": -6.9, "upper_mark_eV": -0.5}, "S 3p": {"electrons_per_atom": 4.5, "centre_eV": -3.79, "lower_mark_eV": -5.7, "upper_mark_eV": -1.5}}, "states_at_the_fermi_level_per_eV_per_atom": 0.72, "mean_states_per_eV_per_atom_in_ranges_from_the_fermi_level": {"−1.5 to 0 eV": 1.02, "−0.3 to 0 eV": 0.76, "0 to 0.3 eV": 0.41, "0 to 1.5 eV": 0.09}, "shares_at_the_fermi_level_percent": {"Mo 4d": 47, "Eu 4f": 28, "S 3p": 20, "Eu 5d": 1, "the rest": 4}, "states_at_the_fermi_level_per_eV_per_atom_of_its_element": {"Eu 5d": 0.13, "Eu 4f": 3.08, "Mo 4d": 0.85, "S 3p": 0.27}}, "structure": {"cell": {"a": 9.221, "c": 11.525}, "sites": [["Eu", "3a", 0, 0, 0], ["Mo", "18f", 0.0152, 0.1729, 0.404], ["S", "6c", 0, 0, 0.2439], ["S", "18f", 0.0057, 0.3764, 0.2507]], "relaxed_in": "r²SCAN", "starting_structure": "a calculated one from the Materials Project"}, "ground_state": {"method": "r²SCAN", "program": "our DFT code", "energy_above_hull_meV_per_atom": 0, "magnetic_order": "ferromagnetic", "kind_of_order_is_decided_in_this_method": false}, "notes_on_the_results": {"notes": ["Part of Eu 5d lies far down, among the s bands, which pull its lower mark down to −13.5 eV, and can pull its centre too, which comes out at −5.57 eV, so neither is given as a value.", "Within 1.5 eV of the Fermi level the density of states, per eV and atom and averaged over about 0.1 eV, is highest (1.86) at −0.60 eV. It stays above half of that from −0.78 to −0.28 eV. Unaveraged, it is under 0.002, as in a gap or a very light band, from about +0.48 to +1.53 eV.", "The remaining notes are on the crystal's structure and ground state.", "The magnetic order is undecided, since the lowest states are too close to rank with confidence.", "A distortion to a lower symmetry strains the crystal by up to 0.7% and shifts atoms by up to 0.02 Å, which is averaged out in the structure that is given.", "The ground state's Fermi level lies about 0.5 eV below a gap of about 1.1 eV, with 2 holes between them for every 15 atoms."]}, "run_times": {"this_property": ["Our DFT code, r²SCAN single point with density of states (15 atoms, 6×6×6 k-mesh, 10×10×10 k-mesh for the density of states, spin-polarised): 3.3 min on 16 vCPUs (AMD EPYC)."]}}